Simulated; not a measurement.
{"formula": "Ba2AmMoO6", "space_group": "C2/m", "property": "relaxed structure and formation energy", "method": {"name": "r²SCAN+U (U = 2.7 eV on Mo)", "program": "dft", "known_error": "On oxides and halides with a U in our tests, it missed measured formation enthalpies by 0.03 eV per atom and volumes by 1% on average."}, "notes": ["DFT took every step of the relaxation. No distortion of lower symmetry was looked for, except any that an order of spins or orbitals brings, so the crystal may be unstable against one.", "The values with spin–orbit coupling rest on a further run, with no atom moved and the spins started along c. All the others leave it out. With Pa to Cm we haven't tested the coupling's effect on the formation energy against measurement, and it can differ much between functionals and between programs.", "The hull is built from a list of measured and predicted phases of these elements, in the same method. Most of those were relaxed by a learned potential and then loosely by DFT, which in a few left the potential's cell as it was.", "The energies of the metals with a U, and of O₂, F₂ and Cl₂, each have a shift that is fitted to measured formation enthalpies.", "The density takes Am's mass number as 243.", "A label such as O1 counts that element's sites, in the structure's order.", "The crystal's structure is within 0.1 Å of space group I4/m.", "Nearly all the compounds of Am from which the hull is built are copies of like elements' compounds, so a missing competing phase is likelier than usual.", "A partly filled 5f shell has several states in r²SCAN, and a calculation can end in one that is up to 0.1 eV per atom above the lowest, with another gap and another ranking of the magnetic orders. In our tests against measurement, r²SCAN bound trivalent americium too weakly, by about 0.8 eV for each Am atom, and tetravalent by 0.4. So it can make americium divalent where it really isn't.", "The moments on americium are the spins alone, without the orbital moment. In trivalent americium, the usual kind, the orbital moment cancels the spin, so americium may really have no moment.", "Americium has no stable isotope, so this crystal is radioactive.", "Its two gaps alone don't show whether spin–orbit coupling has inverted the bands.", "r²SCAN+U can choose the wrong magnetic order, or give one to a crystal that really has none."], "caution": "Some of these results are doubtful; see the notes after them.", "structure": {"cell": {"a": 8.427, "b": 8.654, "c": 5.953, "beta": 134.91}, "sites": [["Ba", "4g", 0, 0.2485, 0], ["Am", "2c", 0, 0, 0.5], ["Mo", "2d", 0, 0.5, 0.5], ["O", "4h", 0, 0.2649, 0.5], ["O", "4i", 0.2256, 0, 0.0251], ["O", "4i", 0.3094, 0, 0.5704]], "relaxed_in": "r²SCAN+U (U = 2.7 eV on Mo)", "before_relaxation": {"source": "a guess, made by putting other elements into another crystal's structure, with its cell estimated from like compounds, by learned potentials and a fit to DFT's volumes", "space_group": "P-1", "cell": {"a": 5.978, "b": 5.983, "c": 5.985, "alpha": 90.57, "beta": 119.67, "gamma": 119.64}, "sites": [["Ba", "2i", 0.4973, 0.2505, 0.7475], ["Am", "1a", 0, 0, 0], ["Mo", "1g", 0, 0.5, 0.5], ["O", "2i", 0.012, 0.2602, 0.7299], ["O", "2i", 0.0603, 0.7477, 0.766], ["O", "2i", 0.4689, 0.7089, 0.6968]]}}, "values": {"formation_energy_eV_per_atom": -2.895, "energy_above_hull_meV_per_atom": 11, "band_gap_eV": 0.0, "states_at_fermi_level_per_eV_per_atom": 0.03, "unenhanced_sommerfeld_coefficient_mJ_per_K2_per_mol_of_atoms": 0.08, "density_g_per_cm3": 7.67, "volume_Å3_per_atom": 15.37, "magnetic_order": "antiferromagnetic", "kind_of_order_is_decided_in_this_method": true, "net_moment_μB_per_formula_unit": 0.0, "formation_energy_with_spin_orbit_eV_per_atom": -2.92, "band_gap_with_spin_orbit_eV": 0.07, "dimensions_of_bonding": 3, "is_polar": false, "nearest_neighbours_Å": {"Mo–O": 1.93, "Am–O": 2.23, "Ba–O": 2.8}, "neighbours": {"Ba": "12 O at 2.80 to 3.25 Å [BaO₁₂ cuboctahedron]", "Am": "6 O (2 at 2.23, 2 at 2.29 and 2 at 2.33 Å) [AmO₆ octahedron]", "Mo": "6 O (2 at 1.93 and 4 at 2.03 Å) [MoO₆ octahedron]", "O1": "1 Mo at 2.03 Å, 1 Am at 2.29 Å and 4 Ba (2 at 2.98 and 2 at 2.99 Å)", "O2": "1 Mo at 2.03 Å, 1 Am at 2.23 Å and 4 Ba (2 at 2.80 and 2 at 3.25 Å)", "O3": "1 Mo at 1.93 Å, 1 Am at 2.33 Å and 4 Ba (2 at 2.84 and 2 at 3.23 Å)"}, "shortest_distances_of_other_pairs_Å": {"Ba–Am": 3.67, "Ba–Mo": 3.68}, "lowest_mixture_of_other_formulas": [{"formula": "BaAmO3", "space_group": "Pnma", "share_of_atoms": 0.5, "formation_energy_eV_per_atom": -3.17, "structure_is_by_analogy": true}, {"formula": "BaMoO3", "space_group": "P4/mmm", "share_of_atoms": 0.5, "formation_energy_eV_per_atom": -2.641, "structure_is_by_analogy": true}], "energy_above_that_mixture_meV_per_atom": 11}, "notes_on_the_results": {"notes": ["Two compounds that might be among its lowest competing phases, AmMo₅O₈ (structure by analogy, space group P2_1/c, with 56 atoms in its primitive cell) and Am₄Mo₄O₁₁ (structure by analogy, space group Pbam, with 76 atoms in its primitive cell), went uncalculated, so the energy above the hull may be too low.", "The states at the Fermi level are averaged over about 0.1 eV. Its bands overlap so little that this average may be what gives it most of them, so they and the Sommerfeld coefficient are only rough.", "The crystal's relaxation began in space group P-1 with 10 atoms in the primitive cell, and ended within 0.03 Å of the higher symmetry of space group C2/m.", "Through its 12 O, Ba shares faces with 6 Ba, 4 Am and 4 Mo, and corners with 12 Ba. Through its 6 O, Am shares faces with 8 Ba, and corners with 6 Mo. Through its 6 O, Mo shares faces with 8 Ba, and corners with 6 Am.", "The formation energy is relative to bcc Ba, distorted double hcp Am (antiferromagnetic in r²SCAN, unlike the real metal), Mo's fitted energy and O₂'s fitted energy.", "Another structure of this formula, one built by analogy with a form of Ba₂NdMoO₆, in space group P-1, is level with the crystal, and has nearly the same volume.", "Occupations of the d shells' natural orbitals, out of 1 for each spin, with U = 2.7 eV on Mo: Mo, majority 0.96, 0.51, 0.41, 0.38, 0.35 and minority 0.37, 0.36, 0.27, 0.24, 0.22.", "The electrons with a U may settle in several states, and this is the lowest that a search found in this cell.", "Any gap is under 0.05 eV, as the valence and conduction bands touch or nearly do. They are at most 0.02 eV apart. r²SCAN puts the filled 5f levels of americium too high and the empty ones too low, which can close a gap.", "The crystal comes out as a metal with its U, which suits insulators: a U favours moments, and an order of charges or orbitals that would open a gap can be missed."]}, "run_times": {"relaxation_and_ground_state": ["r²SCAN+U single point, 11 runs (spin-polarised): from 35 s (20 atoms, 18 k-points, light settings) to 1.9 min (10 atoms, 4×4×4 k-mesh) on 4 vCPUs, summing to 12 min.", "r²SCAN+U single point, 26 runs (spin-polarised, light settings): from 13 s (10 atoms, 144 k-points) to 3.1 min (20 atoms, 72 k-points) on 16 vCPUs, summing to 22 min.", "r²SCAN+U search for the lowest filling of the orbitals, 2 runs (spin-polarised, light settings): 71 s (20 atoms, 8 k-points) and 3.0 min (10 atoms, 3×3×3 k-mesh) on 4 vCPUs.", "r²SCAN+U relaxation, unconverged (10 atoms, 294 k-points, spin-polarised, 30 steps): 35 min on 16 vCPUs (Intel Xeon).", "r²SCAN+U relaxation, 7 runs (spin-polarised): from 2.1 min (20 atoms, 64 k-points, 2 steps) to 19 min (20 atoms, 320 k-points, 5 steps) on 16 vCPUs (Intel Xeon), summing to 61 min.", "r²SCAN+U relaxation, stopped by an error (20 atoms, 64 k-points, spin-polarised, 30 steps): 29 min on 16 vCPUs (Intel Xeon).", "r²SCAN+U single point with band energies, 4 runs (20 atoms, 320 k-points, spin-polarised): from 3.2 min (bands at 30 k-points) to 7.4 min (bands at 238 k-points) on 16 vCPUs (Intel Xeon), summing to 18 min.", "r²SCAN+U single point with density of states (20 atoms, 64 k-points, 512-point k-mesh for the density of states, spin-polarised): 1.8 min on 16 vCPUs (Intel Xeon).", "r²SCAN+U+SOC single point with density of states (20 atoms, 64 k-points, 512-point k-mesh for the density of states): 11 min on 32 vCPUs (Intel Xeon).", "r²SCAN+U+SOC single point with band energies, 2 runs (20 atoms, 64 k-points): 7.5 min (bands at 13 k-points) and 24 min (with a search for the band edges over many further k-points) on 16 vCPUs (Intel Xeon).", "Together these used 60 vCPU-hours."]}}